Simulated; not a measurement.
{"material": "amorphous SiO₂/largely crystalline HfO₂ with an oxide layer of 75% Be and 25% Mg", "family": "dipole layers between amorphous silica and largely crystalline hafnia", "design": {"dopant": "Be", "codopant": "Mg", "share": 25}, "added_cations_1e14_per_cm2": {"Be": 5.44, "Mg": 1.81}, "method": "Learned potentials made this structure. NEP89 quenched the two films, and PET-MAD relaxed them, and then, with every mass set to 25 u, melted the middle of the stack at 5000 K, held it at 3200 K for 4.5 ps, cooled it to 1400 K in 9 ps and then to 100 K, and relaxed it. r²SCAN at 500 eV (PAW, Γ point, dipole correction) then relaxed it for up to 12 steps, towards 0.12 eV/Å. Atoms tagged 0 stayed where the potentials put them, and those tagged 2 moved as one body. The undoped stacks' and crystalline oxides' values were calculated beforehand in the DFT code, with the same PAW files. A threshold shift is the vacuum step of a blank, which is the same stack with a layer of HfO₂, less this stack's.", "check_against_measurements": "This method missed its check: for six elements, differences between mean shifts were 0.32 V off, where 0.25 was allowed and predicting no change gives 0.44. That supports a large change's direction, and not its size. The other quantities are unchecked. No measured shift was compared for Be.", "limits": "There is no silicon channel, gate metal or fixed charge, and the layer was put at the interface by hand. The potentials have no explicit long-range electrostatics. PET-MAD's energies favour large dipoles more than r²SCAN's do, so it probably exaggerates differences between layers. The slab's free faces can set its gap. The melt's height is fixed by an assumed volume for each oxide, which the added thickness mostly repeats.", "note": "This is one small glass. Its step scatters from glass to glass by 0.6 to 1.2 V, depending on the layer, so only the mean of many is a prediction. A state's shares are as the DFT code divides it among the atoms, and another division would give other shares.", "zero_of_the_shifts": "The blank only adds HfO₂ to HfO₂, which should shift nothing, yet its vacuum step lies 0.26 ± 0.05 V from that of the stack with no layer, for an unknown cause. So the zero of these shifts is unsure by about that much, and those from the blank were mostly more negative than the measured ones.", "threshold_shift_of_all_cells_V": {"mean": 0.016, "standard_error": 0.08, "cells": 127, "mean_from_the_stack_with_no_layer": 0.277}, "r2SCAN": {"vacuum_step_hafnia_less_silica_eV": -2.239, "slab_gap_eV": 3.959, "highest_filled_state_shares": {"O": 0.93, "Si": 0.04, "Hf": 0.0, "Be": 0.03, "Mg": 0.0}, "lowest_empty_state_shares": {"O": 0.4, "Si": 0.0, "Hf": 0.6, "Be": 0.0, "Mg": 0.0}, "threshold_shift_V": -0.147, "largest_force_left_eV_per_angstrom": 0.08, "dopants": {"Be": {"effective_coordination_number": 2.82, "oxygen_bond_angstrom": 1.546, "share_of_its_oxygens_on_Si": 0.57, "share_of_its_oxygens_on_Hf": 0.43}, "Mg": {"effective_coordination_number": 4.28, "oxygen_bond_angstrom": 2.064, "share_of_its_oxygens_on_Si": 0.33, "share_of_its_oxygens_on_Hf": 0.78}}, "Si_O_Si_bridges": 41, "oxygens_on_one_Si": 14, "O_O_bonds": 0}, "structure_from_the_learned_potentials": {"cell_angstrom": [10.5, 10.5, 28.0], "elements": "O Si Si Si O O O Si O O O Si Si O Si O Si Si Si O Si O O Si O O O Si Si O O O O O Si O O Si O O Si O O O O Si O O Si O O O O Si O Si O O O Si Si O O Si O O O O O O O O Hf O O Hf O O O O Hf O O Hf Hf O Hf O O O Hf O Hf O O O O O Hf O Hf O O O Hf O O Hf O O Hf Hf O O Hf O O O O Hf Hf O O O O Hf O Hf O O Hf O O O Hf O O O Hf O Hf O O Hf O O O Be O O O Be Mg Be Be Mg O Be Be O", "tags": "1110001111100100011011100101100111000101100000110010101100000111001000012121221112122112221111122121211122121111212222112211112222121122222211211111111111111111", "positions_angstrom": [[2.422, 3.353, 13.099], [3.14, 6.522, 11.84], [5.107, 6.105, 9.716], [1.159, 3.825, 6.206], [6.919, 7.622, 6.222], [6.469, 1.469, 6.443], [10.165, 4.34, 10.197], [9.026, 0.588, 11.545], [7.738, 10.205, 14.196], [8.318, 9.757, 10.882], [1.518, 9.876, 10.917], [8.874, 3.632, 6.532], [10.361, 4.846, 8.707], [2.315, 3.076, 16.465], [3.841, 4.795, 6.01], [1.033, 4.197, 7.793], [7.846, 0.888, 7.121], [7.481, 9.706, 9.507], [4.615, 0.124, 10.018], [4.77, 3.497, 5.611], [7.309, 6.664, 12.077], [10.104, 0.981, 10.395], [2.797, 8.007, 12.365], [8.081, 8.376, 7.106], [1.217, 0.791, 8.443], [8.769, 6.213, 11.714], [1.856, 8.238, 7.624], [3.936, 0.155, 14.37], [0.602, 10.431, 9.692], [8.982, 2.022, 6.825], [10.392, 9.069, 9.076], [6.738, 5.647, 13.29], [3.736, 6.746, 10.298], [6.962, 8.111, 12.741], [2.26, 1.358, 7.34], [3.602, 4.779, 7.609], [3.718, 9.927, 8.834], [9.407, 10.111, 14.344], [2.317, 4.683, 5.418], [7.996, 1.762, 11.847], [1.388, 4.601, 13.115], [7.567, 8.204, 8.665], [1.594, 2.268, 6.192], [10.159, 4.002, 5.58], [4.715, 6.122, 5.688], [6.066, 3.047, 6.494], [1.733, 5.695, 11.956], [5.946, 9.75, 9.896], [0.318, 7.854, 8.099], [0.245, 6.421, 8.873], [2.587, 10.336, 13.495], [8.157, 9.908, 6.565], [10.297, 4.251, 12.84], [4.162, 3.597, 8.552], [9.868, 0.129, 12.873], [6.526, 9.118, 13.952], [7.372, 3.883, 5.97], [3.384, 2.216, 8.153], [7.768, 0.681, 8.706], [3.17, 9.232, 7.457], [5.41, 7.195, 6.698], [4.6, 4.379, 9.958], [6.287, 6.291, 10.812], [2.642, 9.587, 12.04], [5.585, 6.609, 8.213], [2.811, 0.039, 6.564], [4.873, 1.724, 10.157], [9.612, 7.793, 6.978], [8.996, 4.578, 7.854], [4.389, 8.449, 6.766], [5.712, 3.369, 8.066], [5.271, 10.083, 13.615], [4.085, 10.421, 22.154], [6.198, 8.393, 15.357], [5.558, 10.422, 20.769], [2.691, 10.26, 18.34], [2.793, 8.679, 22.526], [8.078, 6.921, 20.574], [7.945, 3.187, 14.074], [6.71, 8.708, 18.778], [0.264, 5.072, 16.286], [8.081, 3.422, 20.576], [1.173, 6.847, 16.885], [4.085, 3.422, 22.156], [6.67, 5.175, 21.06], [1.516, 8.678, 18.964], [7.349, 4.992, 15.097], [5.553, 6.923, 20.766], [10.486, 1.672, 22.577], [10.486, 8.673, 22.579], [3.402, 3.547, 14.82], [5.233, 4.381, 15.431], [8.627, 3.518, 18.453], [6.86, 1.684, 18.988], [1.646, 5.144, 19.005], [2.832, 10.423, 20.568], [5.233, 8.671, 22.582], [9.527, 0.83, 15.464], [9.337, 3.422, 22.157], [3.858, 8.384, 17.957], [1.419, 5.176, 21.055], [1.87, 1.677, 18.843], [9.203, 5.54, 15.196], [9.33, 1.494, 18.075], [1.423, 1.674, 21.053], [0.302, 6.925, 20.764], [6.868, 6.215, 16.746], [6.673, 1.672, 21.062], [4.594, 0.395, 18.157], [0.091, 3.534, 17.731], [5.406, 9.293, 16.974], [8.006, 6.966, 18.323], [5.557, 3.423, 20.769], [6.911, 5.07, 18.988], [1.422, 8.674, 21.052], [0.306, 10.424, 20.763], [10.484, 5.174, 22.579], [5.231, 5.173, 22.582], [6.945, 0.209, 16.822], [2.695, 3.51, 18.438], [9.335, 6.923, 22.156], [8.084, 10.416, 20.576], [3.834, 5.43, 17.824], [1.29, 10.452, 16.907], [7.465, 3.48, 16.771], [8.105, 10.397, 18.404], [2.83, 3.424, 20.572], [9.34, 10.42, 22.155], [8.044, 5.175, 22.53], [8.046, 1.674, 22.531], [0.389, 1.775, 16.675], [2.79, 5.178, 22.526], [3.89, 9.952, 15.822], [4.137, 1.756, 14.6], [6.671, 8.673, 21.059], [2.826, 6.932, 20.57], [0.305, 3.425, 20.764], [2.794, 1.675, 22.525], [4.082, 6.924, 22.154], [5.234, 1.672, 22.582], [2.505, 6.942, 18.382], [9.131, 8.644, 17.898], [8.044, 8.672, 22.532], [5.594, 4.67, 17.466], [5.905, 3.459, 12.176], [1.69, 5.119, 14.671], [4.676, 2.987, 18.133], [5.226, 2.986, 10.889], [3.973, 10.173, 11.397], [10.428, 3.191, 15.243], [4.188, 5.643, 12.697], [7.259, 2.775, 12.641], [7.675, 1.585, 15.508], [5.492, 4.895, 12.638], [5.431, 1.642, 18.357], [0.273, 8.663, 16.672], [10.033, 8.796, 14.913], [9.56, 3.507, 14.021], [9.729, 5.027, 11.464], [9.288, 5.497, 17.985]]}, "structure_after_r2SCAN": {"cell_angstrom": [10.5, 10.5, 28.0], "elements": "O Si Si Si O O O Si O O O Si Si O Si O Si Si Si O Si O O Si O O O Si Si O O O O O Si O O Si O O Si O O O O Si O O Si O O O O Si O Si O O O Si Si O O Si O O O O O O O O Hf O O Hf O O O O Hf O O Hf Hf O Hf O O O Hf O Hf O O O O O Hf O Hf O O O Hf O O Hf O O Hf Hf O O Hf O O O O Hf Hf O O O O Hf O Hf O O Hf O O O Hf O O O Hf O Hf O O Hf O O O Be O O O Be Mg Be Be Mg O Be Be O", "tags": "1110001111100100011011100101100111000101100000110010101100000111001000012121221112122112221111122121211122121111212222112211112222121122222211211111111111111111", "positions_angstrom": [[2.458, 3.195, 12.919], [3.087, 6.451, 11.788], [5.087, 6.065, 9.687], [1.159, 3.825, 6.206], [6.919, 7.622, 6.222], [6.469, 1.469, 6.443], [10.198, 4.282, 10.172], [8.976, 0.597, 11.466], [7.606, 10.087, 14.05], [8.33, 9.721, 10.852], [1.454, 9.874, 10.909], [8.874, 3.632, 6.532], [10.361, 4.846, 8.707], [2.203, 2.835, 16.326], [3.841, 4.795, 6.01], [1.033, 4.197, 7.793], [7.846, 0.888, 7.121], [7.466, 9.7, 9.492], [4.594, 0.087, 10.039], [4.77, 3.497, 5.611], [7.3, 6.549, 12.007], [10.079, 1.003, 10.356], [2.682, 7.921, 12.3], [8.081, 8.376, 7.106], [1.217, 0.791, 8.443], [8.767, 6.089, 11.702], [1.856, 8.238, 7.624], [3.832, -0.054, 14.345], [0.576, 10.442, 9.67], [8.982, 2.022, 6.825], [10.392, 9.069, 9.076], [6.716, 5.559, 13.232], [3.717, 6.706, 10.269], [6.917, 8.008, 12.607], [2.26, 1.358, 7.34], [3.602, 4.779, 7.609], [3.718, 9.927, 8.834], [9.27, 9.975, 14.207], [2.317, 4.683, 5.418], [7.886, 1.732, 11.684], [1.384, 4.416, 12.989], [7.567, 8.204, 8.665], [1.594, 2.268, 6.192], [10.159, 4.002, 5.58], [4.715, 6.122, 5.688], [6.066, 3.047, 6.494], [1.708, 5.57, 11.888], [5.944, 9.74, 9.928], [0.318, 7.854, 8.099], [0.245, 6.421, 8.873], [2.477, 10.201, 13.474], [8.157, 9.908, 6.565], [10.29, 4.065, 12.756], [4.162, 3.597, 8.552], [9.772, 0.204, 12.845], [6.438, 8.95, 13.84], [7.372, 3.883, 5.97], [3.384, 2.216, 8.153], [7.768, 0.681, 8.706], [3.17, 9.232, 7.457], [5.41, 7.195, 6.698], [4.566, 4.346, 9.964], [6.288, 6.184, 10.756], [2.57, 9.507, 11.995], [5.585, 6.609, 8.213], [2.811, 0.039, 6.564], [4.823, 1.681, 10.189], [9.612, 7.793, 6.978], [8.996, 4.578, 7.854], [4.389, 8.449, 6.766], [5.712, 3.369, 8.066], [5.139, 9.863, 13.568], [3.99, 10.093, 21.974], [6.145, 8.165, 15.219], [5.463, 10.094, 20.59], [2.598, 9.932, 18.124], [2.698, 8.351, 22.347], [7.983, 6.592, 20.395], [7.918, 3.009, 13.948], [6.622, 8.393, 18.619], [0.215, 4.758, 16.198], [7.986, 3.093, 20.396], [1.074, 6.579, 16.71], [3.99, 3.094, 21.977], [6.574, 4.846, 20.881], [1.442, 8.366, 18.797], [7.339, 4.785, 14.972], [5.458, 6.595, 20.587], [10.391, 1.343, 22.398], [10.391, 8.345, 22.4], [3.344, 3.339, 14.694], [5.18, 4.16, 15.247], [8.512, 3.194, 18.306], [6.775, 1.382, 18.819], [1.55, 4.818, 18.806], [2.737, 10.094, 20.389], [5.138, 8.342, 22.402], [9.362, 0.568, 15.447], [9.242, 3.093, 21.978], [3.778, 8.033, 17.787], [1.324, 4.848, 20.875], [1.782, 1.354, 18.641], [9.179, 5.323, 15.132], [9.258, 1.182, 18.008], [1.328, 1.346, 20.874], [0.206, 6.597, 20.584], [6.777, 5.96, 16.617], [6.578, 1.344, 20.882], [4.519, 0.062, 18.069], [-0.042, 3.216, 17.6], [5.332, 8.977, 16.867], [7.938, 6.664, 18.167], [5.462, 3.095, 20.59], [6.808, 4.747, 18.82], [1.327, 8.346, 20.873], [0.211, 10.095, 20.584], [10.389, 4.845, 22.4], [5.136, 4.845, 22.403], [6.83, -0.057, 16.69], [2.66, 3.193, 18.271], [9.24, 6.594, 21.977], [7.988, 10.088, 20.397], [3.74, 5.098, 17.656], [1.17, 10.132, 16.717], [7.369, 3.187, 16.608], [8.034, 10.096, 18.225], [2.735, 3.096, 20.393], [9.245, 10.092, 21.976], [7.949, 4.846, 22.351], [7.951, 1.346, 22.352], [0.303, 1.483, 16.563], [2.695, 4.85, 22.346], [3.768, 9.707, 15.779], [4.07, 1.535, 14.587], [6.576, 8.344, 20.88], [2.731, 6.603, 20.391], [0.21, 3.096, 20.585], [2.699, 1.347, 22.346], [3.987, 6.596, 21.975], [5.139, 1.344, 22.403], [2.4, 6.627, 18.202], [9.033, 8.337, 17.689], [7.949, 8.343, 22.353], [5.514, 4.374, 17.282], [5.804, 3.394, 12.194], [1.666, 4.848, 14.573], [4.623, 2.662, 17.918], [5.134, 2.947, 10.901], [3.917, 10.09, 11.387], [10.375, 2.898, 15.106], [4.15, 5.624, 12.67], [7.172, 2.693, 12.548], [7.529, 1.372, 15.384], [5.431, 4.844, 12.633], [5.367, 1.311, 18.153], [0.144, 8.366, 16.386], [9.873, 8.601, 14.645], [9.541, 3.245, 13.877], [9.726, 4.918, 11.438], [9.2, 5.185, 17.879]]}, "run_times": ["melt and quench of 2 cells with the learned potential PET-MAD, 64 runs (160 atoms): 1,995 to 9,053 s each on 4 vCPUs (AMD EPYC, Intel Xeon).", "r²SCAN relaxation, 128 runs (160 atoms): 138 to 1,126 s each on 16 vCPUs (AMD EPYC, Intel Xeon).", "HSE06 single point, 4 runs (160 atoms): 583 to 738 s each on 16 vCPUs (Intel Xeon)."]}